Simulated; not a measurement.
{"formula": "SrCuCrS3", "space_group": "P2_1/m", "property": "band gap", "method": {"name": "HSE06, without phonons or spin–orbit coupling", "program": "dft", "known_error": "In our tests on 44 magnetic insulators of 3d metals, HSE06 missed the measured gap, mostly an edge of absorption, by 0.7 eV on average, and was usually too wide."}, "notes": ["Whether the gap is direct is judged in the zone of the magnetic cell, which is twice as large as the crystal's primitive cell and folds its bands.", "HSE06 can open a false gap in a magnetic chalcogenide, pnictide or intermetallic compound of V, Cr, Fe, Co or Ni that is really a metal, or make a real gap far too wide: in one of our tests three times the measured one.", "The remaining notes are on the crystal's structure and ground state.", "r²SCAN can choose the wrong magnetic order, or give one to a crystal that really has none."], "structure": {"cell": {"a": 7.565, "b": 3.744, "c": 8.47, "beta": 106.69}, "sites": [["Sr", "2e", 0.2105, 0.25, 0.2556], ["Cu", "2e", 0.0836, 0.25, 0.5918], ["Cr", "2e", 0.6707, 0.25, 0.1521], ["S", "2e", 0.1198, 0.25, 0.8688], ["S", "2e", 0.5433, 0.25, 0.8571], ["S", "2e", 0.7544, 0.25, 0.4562]], "relaxed_in": "r²SCAN", "starting_structure": "a calculated one from the Open Quantum Materials Database"}, "values": {"band_gap_eV": 1.48, "gap_type": "direct", "least_direct_gap_eV": 1.48}, "ground_state": {"method": "r²SCAN", "program": "dft", "energy_above_hull_meV_per_atom": 31, "band_gap_eV": 0.72, "magnetic_order": "antiferromagnetic"}, "run_times": {"this_property": ["HSE06 single point with band energies (24 atoms, 18 k-points, bands at 7 k-points, spin-polarised): 76 s on 16 vCPUs (AMD EPYC)."]}}